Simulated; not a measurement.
{"formula": "Cs3Cd2SnCl9", "space_group": "P-3m1", "property": "electric field gradients and quadrupole couplings", "method": {"name": "r²SCAN+rVV10", "program": "dft", "known_error": "In our tests on 74 crystals, 83 quadrupole couplings of various elements lay typically 10% from the measured ones, and within 25% four times in five, though small ones can be far off."}, "notes": ["The gradients are for atoms at rest. Vzz is the tensor's principal value of largest size. A coupling is the size of eQVzz/h, for the isotope's tabulated quadrupole moment Q (Stone, IAEA, INDC(NDS)-0833, 2021). A site's number counts its element's sites in the structure's order.", "Spin–orbit coupling is left out, which can move the gradients at and beside Sn. In our tests it moved some heavy elements' by next to nothing, and Bi's in Bi₂Se₃ by over half.", "The remaining notes are on the crystal's structure and ground state.", "The gap of a halide in r²SCAN+rVV10 is typically 25 to 35% too narrow, by our tests."], "structure": {"cell": {"a": 7.512, "c": 9.222}, "sites": [["Cs", "1a", 0, 0, 0], ["Cs", "2d", "1/3", "2/3", 0.331], ["Cd", "2d", "1/3", "2/3", 0.8415], ["Sn", "1b", 0, 0, 0.5], ["Cl", "3e", 0.5, 0, 0], ["Cl", "6i", 0.1717, 0.8283, 0.6747]], "relaxed_in": "r²SCAN+rVV10", "starting_structure": "a calculated one from the Alexandria database"}, "values": {"sites": {"Cs1": {"Vzz_1e21_V_per_m2": 0.44, "asymmetry": 0.0, "isotope": "133Cs", "quadrupole_coupling_size_MHz": 0.036, "highest_NQR_line_MHz": 0.008}, "Cs2": {"Vzz_1e21_V_per_m2": -0.093, "asymmetry": 0.0, "isotope": "133Cs", "quadrupole_coupling_size_MHz": 0.0077, "highest_NQR_line_MHz": 0.0016}, "Cd": {"Vzz_1e21_V_per_m2": 0.28, "asymmetry": 0.0}, "Sn": {"Vzz_1e21_V_per_m2": 0.125, "asymmetry": 0.0}, "Cl1": {"Vzz_1e21_V_per_m2": 12.4, "asymmetry": 0.01, "Vzz_axis": "towards a neighbouring Cd", "isotope": "35Cl", "quadrupole_coupling_size_MHz": 24.5, "highest_NQR_line_MHz": 12.2}, "Cl2": {"Vzz_1e21_V_per_m2": 11.0, "asymmetry": 0.01, "Vzz_axis": "along its bonds to Cd and Sn", "isotope": "35Cl", "quadrupole_coupling_size_MHz": 21.8, "highest_NQR_line_MHz": 10.9}}}, "ground_state": {"method": "r²SCAN+rVV10", "program": "dft", "energy_above_hull_meV_per_atom": 6, "magnetic_order": "none"}, "notes_on_the_results": {"notes": ["By Löwdin's projections, Cl1's p orbital along the axis of Vzz holds 1.80 electrons, and the two across it 1.91 each on average; Cl2's p orbital along the axis of Vzz holds 1.74 electrons, and the two across it 1.89 each on average. These counts move charge from anions to cations, so they compare only between sites with like neighbours, and to about 0.03 electron. In our tests an imbalance of under 0.2 electron followed the gradient poorly."]}, "run_times": {"this_property": ["r²SCAN+rVV10 single point with electric field gradients (15 atoms, 100 k-points): 38 s on 4 vCPUs (Intel Xeon).", "r²SCAN+rVV10 single point (15 atoms, 100 k-points): 61 s on 4 vCPUs (Intel Xeon).", "Together these used 6.6 vCPU-minutes."]}}